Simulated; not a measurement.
{"formula": "MgF2·2H2O", "space_group": "C2/m", "property": "relaxed structure and formation energy", "method": {"name": "r²SCAN+rVV10", "program": "dft", "known_error": "On molecular and organic crystals with hydrogen in our tests, none with a Hubbard U, it put 14 formation energies 0.1 eV per atom below their measured enthalpies, and made volumes 5% too small, on average. Its competing phases and elements may have used any of our builds. Put on one zero, their energies agreed within 0.13 meV per atom in nine of ten, but about one magnetic run in fifty ended in another state."}, "notes": ["A learned potential took the relaxation's first steps, and DFT finished it. No distortion of lower symmetry was looked for, except any that an order of spins or orbitals brings, so the crystal may be unstable against one.", "The hull is built from a list of measured and predicted phases of these elements, in the same method. Most of those were relaxed by a learned potential and then loosely by DFT, which in a few left the potential's cell as it was.", "The formation energy leaves out zero-point energy, which matters with so much hydrogen.", "The formation energy is relative to hcp Mg, O₂ molecules, H₂ molecules and F₂ molecules.", "Our list of phases has no other structure of this formula, so none was compared.", "The gap in r²SCAN+rVV10 is typically 20 to 30% too narrow, by our tests."], "values": {"formation_energy_eV_per_atom": -1.989, "energy_above_hull_meV_per_atom": 13, "cohesive_energy_eV_per_atom": 4.06, "band_gap_eV": 6.29, "gap_is_direct": true, "least_direct_gap_eV": 6.29, "density_g_per_cm3": 2.27, "volume_Å3_per_atom": 7.99, "magnetic_order": "none", "dimensions_of_bonding": 1, "is_polar": false, "nearest_neighbours_Å": {"O–H": 0.98, "H–F": 1.73, "Mg–F": 1.98}, "neighbours": {"Mg": "4 F (2 at 1.98 and 2 at 2.03 Å) and 2 O at 2.04 Å [MgF₄O₂ octahedron, angles 82 to 98°]", "O": "2 H at 0.98 Å (107° apart) and 1 Mg at 2.04 Å", "H": "1 O at 0.98 Å, facing 1 F at 1.73 Å (O–H···F 167°)", "F": "2 H at 1.73 Å (bonded to other atoms) and 2 Mg at 1.98 and 2.03 Å (Mg–F–Mg 98°)"}, "shortest_distances_of_other_pairs_Å": {"Mg–Mg": 3.03}, "lowest_mixture_of_other_formulas": [{"formula": "H2O", "space_group": "R-3", "share_of_atoms": 0.667, "formation_energy_eV_per_atom": -1.067, "structure_is_from": "the Materials Project"}, {"formula": "MgF2", "space_group": "P4_2/mnm", "share_of_atoms": 0.333, "formation_energy_eV_per_atom": -3.872, "structure_is_from": "the Materials Project"}], "energy_above_that_mixture_meV_per_atom": 13}, "structure": {"cell": {"a": 6.287, "b": 7.692, "c": 3.034, "beta": 101.51}, "sites": [["Mg", "2a", 0, 0, 0], ["O", "4g", 0, 0.265, 0], ["H", "8j", 0.1046, 0.3404, 0.1908], ["F", "4i", 0.2129, 0, 0.5782]], "relaxed_in": "r²SCAN+rVV10", "before_relaxation": {"source": "a calculated one, made by putting other elements into a structure from the Materials Project or the Crystallography Open Database and relaxing it with the learned potential PET-OMat", "space_group": "C2/m", "cell": {"a": 6.833, "b": 7.73, "c": 3.106, "beta": 106.72}, "sites": [["Mg", "2a", 0, 0, 0], ["O", "4g", 0, 0.267, 0], ["H", "8j", 0.1117, 0.343, 0.1703], ["F", "4i", 0.2046, 0, 0.6183]]}}, "notes_on_the_results": {"notes": ["Through its 2 O and 4 F, Mg shares edges with 2 Mg.", "The strongest bonds, judged by their lengths, form chains, and the shortest contact between those is H–F at 1.73 Å. Between atoms other than H it is O–F at 2.69 Å.", "No moments survive from a start with parallel spins.", "The band gap is direct, at Γ."]}, "run_times": {"relaxation_and_ground_state": ["The learned potential PET-MAD, first guess at the structure, which DFT may not use (9 atoms): 9 s on 4 vCPUs (AMD EPYC).", "r²SCAN+rVV10 single point (9 atoms, 135 k-points, spin-polarised): 7 s on 4 vCPUs (Intel Xeon).", "r²SCAN+rVV10 relaxation (9 atoms, 135 k-points, 9 steps): 21 s on 4 vCPUs (Intel Xeon).", "r²SCAN+rVV10 relaxation (9 atoms, 588 k-points, 2 steps): 8 s on 16 vCPUs (Intel Xeon).", "r²SCAN+rVV10 single point with band energies (9 atoms, 135 k-points, bands at 261 k-points): 7 s on 16 vCPUs (Intel Xeon).", "r²SCAN+rVV10 single point with band energies (9 atoms, 135 k-points, bands at 21 k-points): 10 s on 4 vCPUs (Intel Xeon).", "Together these used 7.1 vCPU-minutes."]}}